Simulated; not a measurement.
{"property": "migration barrier of a dopant or an impurity", "host": "Y2O3", "host_structure": "bixbyite", "guest": "Au", "defect": "interstitial Au", "charge": -1, "unpaired_electrons": 0, "choice_of_charge": "A rough first look in r²SCAN tried the charges +3, +1 and −1. This one was taken as the lowest of those over part of the gap. It needn't be the stable one at a given Fermi level.", "definition": "The highest point of the lowest path that was found on which the guest can travel without end in at least one direction, counted from the defect's lowest form (a form is a relaxed local minimum), at a fixed charge and spin. As for diffusion in equilibrium, the path needn't pass through that form, though a guest that starts there has to get out of it first. The guest may take a host atom's site while that atom stays beside it (within 3.3 Å for the lowest form, unless the path has a lower one, and about 4.7 Å on the way, or 0.3 Å more in the larger cell). It leaves out the energy to form the defect, and any trapping at others.", "method": "Plane-wave PAW DFT in our DFT code, on the host's r²SCAN lattice, with the supercell fixed and all atoms free. Forms were relaxed from many starts and joined by climbing-image elastic bands, in r²SCAN at 420 eV, in 80 sites with one mean-value k-point. The search then went on from its low forms and hops in 320 sites with the Γ point. In all it took 139 relaxations and 110 bands in r²SCAN. r²SCAN's barrier is from single points on the deciding structures, at 520 eV with one mean-value k-point. HSE06's adds to each of those the change from r²SCAN to HSE06 in the 80-site cell, where both relaxed the forms and the bands. HSE06 had no search of its own. The barrier has no spin polarisation. Single points at 420 eV, with the searches' k-points, then tested the lowest form and the highest saddle against r²SCAN's triplet and, if that lay under 2.5 eV above, against a start with opposite spins. Warnings about magnetism can come from those. A charged cell has a uniform background, and no correction, which would nearly cancel in a barrier. There is no zero-point, thermal, spin–orbit or added dispersion term.", "known_errors": "Against measured barriers of interstitials, r²SCAN missed 13 in covalent semiconductors, mostly silicon, by 0.11 eV on average (at worst 0.75 too low); 5 of H, Li and He in TiO₂, SnO₂ and In₂O₃ by 0.42 eV on average (at worst 1.15 too low); and 10 loosely measured ones, most in nitrides, by 0.43 eV on average (at worst 1.15 too low). HSE06 did about as well. None was of a halogen or in HfO₂, ZrO₂ or Al₂O₃, and a measured barrier can include trapping or be along a harder direction. The search can miss a lower form or path. A second one, with other random starts and twice the effort, moved 3 of 97 barriers by over 0.1 eV. VASP, on the same structures, came within 0.02 eV of 18 r²SCAN barriers of closed-shell defects in hosts with a gap, on average, and 0.11 at worst.", "migration_barrier_eV": {"r2SCAN": 1.57, "HSE06": 1.66}, "r2SCAN_barrier_is_for_travel": "in all three dimensions", "directions": {"about": "These are r²SCAN's as relaxed, and those by extent count from form A. Directions and planes are in the conventional cell, and stand for their equivalents, which together may span more dimensions than one path does. All but the lowest had a lighter search, and so are upper bounds.", "r2SCAN_barriers_by_extent_of_travel_eV": {"in all three dimensions": 1.57}}, "path": {"about": "Structures and energies here are r²SCAN's as relaxed, before the final single points, and energies count from form A. A letter stands for all of a form's copies by symmetry, and a hop may be taken either way. Up to five of the lowest forms are listed, with those on the path. Other atoms than those named may lie well off their sites.", "forms": {"A": {"r2SCAN_energy_eV": 0.0, "is": "Au between the sites, with a displaced O atom 3.5 Å from it. Nearest to the guest are 2 O at 2.41 Å, 2 Y at 2.60 to 2.61 Å, 2 Y at 2.89 to 3.00 Å and 1 O at 3.00 Å."}, "B": {"r2SCAN_energy_eV": 0.01, "is": "Au between the sites, with a displaced O atom 2.6 Å from it. Nearest to the guest are 2 Y at 2.55 to 2.60 Å, 3 O at 2.56 to 2.72 Å, 1 Y at 2.91 Å, 1 O at 2.94 Å and 1 Y at 3.13 Å."}, "C": {"r2SCAN_energy_eV": 0.1, "is": "Au between the sites, with a displaced O atom 3.5 Å from it. Nearest to the guest are 2 Y at 2.59 to 2.60 Å, 4 O at 2.64 to 2.78 Å and 2 Y at 2.88 to 2.96 Å."}, "D": {"r2SCAN_energy_eV": 0.15, "is": "Au between the sites, with a displaced O atom 2.5 Å from it. Nearest to the guest are 4 O at 2.55 to 2.90 Å, 2 Y at 2.55 to 2.59 Å and 1 Y at 2.83 Å."}, "E": {"r2SCAN_energy_eV": 0.54, "is": "Au between the sites. Nearest to the guest are 3 Y at 2.61 to 2.65 Å, 3 O at 2.61 to 2.66 Å, 5 O at 3.00 to 3.26 Å and at least 1 Y at 3.23 Å."}, "F": {"r2SCAN_energy_eV": 0.64, "is": "Au between the sites. Nearest to the guest are 2 O at 2.43 to 2.47 Å, 3 Y at 2.58 to 2.72 Å, 1 O at 2.69 Å, 1 Y at 3.01 Å and 1 O at 3.03 Å."}, "G": {"r2SCAN_energy_eV": 1.29, "is": "Au between the sites, with a displaced O atom 2.6 Å from it. Nearest to the guest are 3 O at 2.56 to 2.67 Å, 3 Y at 2.60 to 2.77 Å and 1 O at 3.07 Å."}}, "hops": [{"hop": 1, "between": ["B", "D"], "largest_moves": "O by 2.5 Å, O by 2.4 Å and Au by 1.2 Å", "r2SCAN_energies_along_it_eV": [0.01, 0.53, 1.14, 1.57, 1.29, 1.03, 0.73, 0.45, 0.15], "is_the_highest": true}, {"hop": 2, "between": ["C", "D"], "largest_moves": "Au by 1.4 Å", "r2SCAN_energies_along_it_eV": [0.1, 0.2, 0.31, 0.22, 0.15]}, {"hop": 3, "between": ["E", "C"], "largest_moves": "O by 1.8 Å and Au by 0.6 Å", "r2SCAN_energies_along_it_eV": [0.54, 0.62, 0.87, 0.46, 0.1]}, {"hop": 4, "between": ["B", "A"], "largest_moves": "Au by 1.3 Å", "r2SCAN_energies_along_it_eV": [0.01, 0.17, 0.11, 0.03, 0.0]}, {"hop": 5, "between": ["A", "A"], "largest_moves": "O by 2.3 Å, O by 2.3 Å and Au by 2.0 Å", "r2SCAN_energies_along_it_eV": [0.0, 0.17, 0.15, 0.56, 0.67, 0.74, 0.82, 0.52, 0.0]}], "a_sequence_of_hops_that_repeats": [1, 2, 3, 3, 2, 1, 4, 5, 4], "at_the_highest_saddle": "Nearest to the guest are 1 O at 2.40 Å, 3 Y at 2.60 to 2.74 Å, 1 O at 2.61 Å and 1 O at 2.96 Å."}, "r2SCAN_as_relaxed_by_sites_in_the_supercell_eV": {"80": 1.42, "320": 1.57, "80, for the larger cell's form and saddle": 1.48}, "structures": {"about": "The cells are the host's r²SCAN ones. The atoms are those within 4.5 Å of the guest, in Å from it, as r²SCAN relaxed them. The saddle needn't lie beside the lowest form.", "space_group": "Ia-3 (206)", "conventional_cell_ang": [[10.609, 0.0, 0.0], [0.0, 10.609, 0.0], [0.0, 0.0, 10.609]], "supercell_ang": [[-10.609, 10.609, 10.609], [10.609, -10.609, 10.609], [10.609, 10.609, -10.609]], "lowest_form": ["Au 0.00 0.00 0.00", "O -0.10 1.23 -2.06", "O 2.04 1.21 0.44", "Y 1.10 -0.39 2.33", "Y -2.31 -0.47 -1.13", "Y 0.86 -2.64 -0.80", "O 2.21 -1.81 0.90", "Y 0.84 2.79 -0.75", "O -0.66 -1.82 -2.32", "O -3.08 0.91 0.45", "O -0.45 1.19 3.06", "O 2.32 -1.36 -2.03", "O -2.95 -1.80 0.43", "Y 0.76 -0.31 -3.40", "Y 3.47 -0.28 -0.39", "Y -2.11 2.30 1.86", "O -0.54 3.56 0.87", "O -0.26 -1.71 3.38", "Y -1.68 -2.92 1.85", "O -0.28 -4.12 0.41", "O -3.20 1.18 -2.42", "O 2.47 0.89 3.41", "Y -1.51 2.35 -3.39", "Y 3.17 2.44 1.92"], "highest_saddle": ["Au 0.00 0.00 0.00", "O -0.86 2.24 -0.08", "Y -2.45 0.74 -0.47", "O -1.05 0.78 -2.26", "Y 1.25 -2.36 -0.34", "Y 1.19 0.29 2.46", "O 2.12 -0.82 -1.89", "O 2.60 -1.08 1.05", "O 2.16 1.86 1.21", "Y -1.68 -2.08 1.92", "Y 0.95 0.77 -3.08", "Y 3.29 0.55 -0.37", "Y 0.97 3.27 -0.25", "O -3.29 -0.70 1.14", "O 2.33 2.12 -1.73", "O -0.41 -3.13 -1.73", "O -0.05 -3.45 1.14", "O -0.44 -1.02 3.48", "O -3.05 -1.13 -1.78", "O -0.02 1.85 3.44", "O -3.19 2.29 1.10", "Y -1.59 -1.90 -3.27", "Y -1.62 3.15 2.40", "Y -1.67 3.06 -2.62", "O 0.04 -0.75 -4.36"]}, "warnings_in_any_run_including_those_set_aside": {"cutoff_below_recommended": "The cutoff of 420 eV is below the recommended 500 eV.", "lost_moment": "An atom or the cell lost its initial magnetic moment.", "changed_orbitals": "An atom's p, d or f electrons moved to other orbitals or atoms between two SCF runs.", "neb_end_point": "The last end point is at least 1.519 eV higher than another geometry on the same side of the energy maximum, so the barrier from this end point is underestimated."}, "run_times": ["a first look at one charge, with several r²SCAN relaxations side by side, in our DFT code (81 atoms): 380 s on 16 vCPUs (AMD EPYC).", "a stretch of the search, which is many r²SCAN relaxations and elastic bands, in our DFT code, 5 runs (81 to 321 atoms): 2,571 to 6,634 s each on 16 vCPUs (AMD EPYC).", "r²SCAN single point, in our DFT code, 2 runs (81 atoms): 17 to 21 s each on 16 vCPUs (AMD EPYC).", "r²SCAN single point, at the higher cutoff and on the finer mesh, in our DFT code, 5 runs (321 atoms): 173 to 185 s each on 16 vCPUs (AMD EPYC).", "relaxations in r²SCAN and then in HSE06, in our DFT code, 3 runs (81 atoms): 95 to 122 s each on 16 vCPUs (AMD EPYC).", "elastic bands in r²SCAN and then in HSE06, with their ends' relaxations, in our DFT code, 2 runs (81 atoms): 482 to 650 s each on 16 vCPUs (AMD EPYC).", "HSE06 single point, in our DFT code (81 atoms): 39 s on 16 vCPUs (AMD EPYC).", "r²SCAN single points that test a closed shell against spin-polarised states, in our DFT code, 3 runs (81 to 321 atoms): 55 to 389 s each on 16 vCPUs (AMD EPYC, Intel Xeon)."]}